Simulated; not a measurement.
{"formula": "SrGa2As2", "space_group": "P2/m", "property": "dielectric response", "method": {"name": "r²SCAN perturbation theory, at 0 K", "program": "dft", "known_error": "In our tests against measurements, in r²SCAN, electronic permittivities of main-group and closed-shell compounds were typically 4% too high (65 crystals), and static ones under 20 were 4% off (85, mostly measured at room temperature)."}, "notes": ["In our tests on crystals that have gaps under 1.5 eV and no Pb or Bi, the electronic permittivity was up to 40% off.", "The indices and the reflectance, at normal incidence, hold well below the gap and above the vibrations, and the polarisability is by Clausius and Mossotti's relation. A single permittivity is a mean over directions, and the single index and the reflectance follow from the mean electronic permittivity. The principal indices are listed lowest first, and the birefringence is their spread.", "Tensors have x along a and y in the plane of a and b, and a Born tensor is that of the atom at its site's listed position, with a row for each direction of the field. An element's sites are numbered in the structure's order.", "The listed frequencies are harmonic, at Γ and transverse, with each degenerate set given once. Stability away from Γ wasn't calculated."], "caution": "Some of these results are doubtful; see the notes after them.", "structure": {"cell": {"a": 9.621, "b": 4.056, "c": 12.559, "beta": 95.84}, "sites": [["Sr", "1a", 0, 0, 0], ["Sr", "1g", 0.5, 0, 0.5], ["Sr", "2n", 0.2011, 0.5, 0.2758], ["Ga", "2m", 0.1077, 0, 0.5633], ["Ga", "2m", 0.4, 0, 0.0533], ["Ga", "2n", 0.196, 0.5, 0.8238], ["Ga", "2n", 0.3932, 0.5, 0.7198], ["As", "2m", 0.0522, 0, 0.7576], ["As", "2m", 0.4504, 0, 0.2536], ["As", "2n", 0.244, 0.5, 0.0236], ["As", "2n", 0.2594, 0.5, 0.5343]], "relaxed_in": "r²SCAN", "starting_structure": "a calculated one from the Materials Project"}, "values": {"static_permittivity": 17.4, "electronic_permittivity": 11.6, "ionic_permittivity": 5.85, "refractive_index": 3.4, "principal_refractive_indices": [3.319, 3.437, 3.453], "birefringence": 0.134, "reflectance_below_the_gap": 0.298, "electronic_polarisability_Å3_per_formula_unit": 22.7, "static_permittivity_tensor": [[18.1, 0, -0.7], [0, 16.7, 0], [-0.7, 0, 17.6]], "electronic_permittivity_tensor": [[11.7, 0, 0.4], [0, 11.8, 0], [0.4, 0, 11.3]], "born_charges_e": [{"site": "Sr1", "mean": 2.54, "tensor": [[3.46, 0, -0.64], [0, 1.96, 0], [-0.77, 0, 2.21]]}, {"site": "Sr2", "mean": 2.52, "tensor": [[2.84, 0, -1.25], [0, 1.99, 0], [-0.93, 0, 2.72]]}, {"site": "Sr3", "mean": 2.85, "tensor": [[3.62, 0, -0.41], [0, 2.1, 0], [-0.47, 0, 2.83]]}, {"site": "Ga1", "mean": 1.71, "tensor": [[1.35, 0, 0.23], [0, 2.04, 0], [0.3, 0, 1.73]]}, {"site": "Ga2", "mean": 1.78, "tensor": [[1.25, 0, 0.58], [0, 2.25, 0], [0.54, 0, 1.85]]}, {"site": "Ga3", "mean": 1.59, "tensor": [[0.81, 0, 0.61], [0, 2.1, 0], [0.26, 0, 1.86]]}, {"site": "Ga4", "mean": 1.57, "tensor": [[1.13, 0, 0.62], [0, 2.27, 0], [0.76, 0, 1.3]]}, {"site": "As1", "mean": -2.96, "tensor": [[-2.68, 0, -0.25], [0, -3.09, 0], [0.2, 0, -3.11]]}, {"site": "As2", "mean": -3.03, "tensor": [[-2.75, 0, -0.06], [0, -3.23, 0], [-0.34, 0, -3.11]]}, {"site": "As3", "mean": -3.01, "tensor": [[-2.89, 0, -0.39], [0, -3.19, 0], [0.03, 0, -2.93]]}, {"site": "As4", "mean": -3.03, "tensor": [[-2.99, 0, 0.02], [0, -3.23, 0], [-0.43, 0, -2.88]]}], "infrared_active_frequencies_cm-1": [52, 55, 60, 67, 78, 88, 93, 98, 102, 102, 107, 110, 115, 128, 135, 143, 151, 164, 175, 180, 191, 195, 198, 205, 209, 212, 213, 216, 228, 280], "permittivity_that_each_adds": [0.03, 0.0, 0.2, 0.01, 0.07, 0.0, 0.11, 0.12, 0.19, 0.11, 0.0, 0.13, 0.01, 0.09, 0.39, 1.2, 0.02, 0.18, 0.32, 0.16, 0.04, 0.03, 0.37, 0.56, 0.32, 0.42, 0.18, 0.52, 0.02, 0.02], "other_optical_frequencies_cm-1": [47, 50, 73, 79, 85, 88, 94, 103, 104, 109, 128, 138, 148, 164, 172, 179, 190, 194, 199, 204, 205, 206, 220, 228, 255, 275, 283], "highest_polar_longitudinal_frequency_cm-1": 281}, "ground_state": {"method": "r²SCAN", "program": "dft", "energy_above_hull_meV_per_atom": 0, "magnetic_order": "none"}, "notes_on_the_results": {"notes": ["The k-mesh may be coarse for the vibrations. It wasn't refined further, since a small error in their forces would change the static permittivity by under 4%.", "The least direct gap is only 0.59 eV in r²SCAN, whose gaps are usually too narrow, so the electronic permittivity and the figures that grow with it may be too large. In our tests r²SCAN's ε∞ was 7% above measurement in GaAs, but 29% in Cu₂O, whose band edge has d states.", "Of the 5.85 that the ions add to the mean permittivity, 1.20 comes from the vibration at 143 cm⁻¹ (kinetic energy 71% Sr, 19% As and 10% Ga), 0.56 from that at 205 cm⁻¹ (58% As and 40% Ga) and 0.52 from that at 216 cm⁻¹ (57% As and 40% Ga). The lowest vibration that adds 0.1 or more is at 60 cm⁻¹ (35% Sr, 35% As and 30% Ga), and adds 0.20. The polar vibrations' mean frequency, weighted by what each adds and taken over inverse squares, is 139 cm⁻¹.", "The lowest optical vibration's kinetic energy is 37% Sr, 34% As and 28% Ga, and the highest one's 92% Ga.", "The structure's symmetry forbids piezoelectricity.", "The remaining notes are on the crystal's structure and ground state.", "At its size, the gap in r²SCAN is typically 20 to 40% too narrow, by our tests, and can be under half the real one."]}, "run_times": {"this_property": ["r²SCAN DFPT Γ-point phonons, permittivity and Born charges with their ground state (20 atoms, 84 k-points, further k-points of its own for the field's response): 9.8 min on 16 vCPUs (AMD EPYC)."]}}